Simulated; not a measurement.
{"formula": "Ni5Pt6In", "space_group": "P2/m", "property": "plasma frequency and Fermi velocity", "method": {"name": "r²SCAN", "program": "The DFT code and BoltzTraP2 26.3.1", "known_error": "In our tests on 28 metals, its plasma frequencies missed the measured ones by 13% in the median and were mostly too high, most of all in the magnets Fe and FeSn, at 1.7 and 2.6 times the measured."}, "notes": ["BoltzTraP2 interpolated the bands from 7026 irreducible k-points. The sums over the Fermi surface are at 300 K, without spin–orbit coupling. The plasma frequency is Drude's, unscreened. All electrons are taken to have one mean free path λ, which isn't calculated. Correlations that make electrons heavier are left out.", "These are the figures of the magnetic order that is given, and can change much with that order.", "The remaining notes are on the crystal's structure and ground state.", "r²SCAN can give a metal moments that are too large, or that the real one lacks, and can choose the wrong order."], "structure": {"cell": {"a": 4.557, "b": 5.544, "c": 6.608, "beta": 93.74}, "sites": [["Ni", "1a", 0, 0, 0], ["Ni", "2m", 0.3234, 0, 0.6745], ["Ni", "2n", 0.3335, 0.5, 0.6636], ["Pt", "2j", 0.5, 0.2396, 0], ["Pt", "4o", 0.1812, 0.2461, 0.3454], ["In", "1b", 0, 0.5, 0]], "relaxed_in": "r²SCAN", "starting_structure": "a calculated one from the Alexandria database"}, "values": {"plasma_frequency_eV": 4.92, "rms_fermi_velocity_1e5_m_per_s": 3.95, "resistivity_times_mean_free_path_1e-16_ohm_m2": 11.6, "lowest_plasma_frequency_eV": 4.52, "highest_plasma_frequency_eV": 5.24, "resistivity_times_mean_free_path_along_best_axis_1e-16_ohm_m2": 10.6, "resistivity_times_mean_free_path_along_worst_axis_1e-16_ohm_m2": 13.8, "spin_polarisation_of_current_percent": 64}, "ground_state": {"method": "r²SCAN", "program": "dft", "energy_above_hull_meV_per_atom": 35, "magnetic_order": "ferromagnetic"}, "notes_on_the_results": {"notes": ["The plasma frequency is 5.24 eV at 9° from a, 4.97 along b and 4.52 at 9° from the normal to the ab plane, with a root mean square of 4.92.", "The resistivity times λ is 10.6 × 10⁻¹⁶ Ω m² along b, 10.8 at 19° from a and 13.8 at 19° from the normal to the ab plane, with a harmonic mean of 11.6.", "The mean plasma frequency is 4.45 eV for the majority spin and 2.09 eV for the minority spin, which add in squares. In these sums the two spins have 0.16 and 0.67 states per eV and atom, with root-mean-square velocities of 8.21 and 1.87 × 10⁵ m/s. With one relaxation time, the current's spin polarisation is 64%, in favour of the majority spin."]}, "run_times": {"this_property": ["r²SCAN single point with band energies, 36 runs (12 atoms, 540 k-points, spin-polarised): from 43 s (bands at 307 k-points) to 4.2 min (bands at 136 k-points) on 16 vCPUs, summing to 55 min.", "BoltzTraP2, band interpolation and Boltzmann transport, 4 runs (12 atoms): from 18 s (21 bands, 136 irreducible k-points) to 58 s (22 bands, 2,508 irreducible k-points) on 4 vCPUs (AMD EPYC), summing to 2.2 min.", "BoltzTraP2, band interpolation and Boltzmann transport (12 atoms, 22 bands, 7,026 irreducible k-points): 2.6 min on 32 vCPUs (AMD EPYC).", "Together these used 16 vCPU-hours."]}}